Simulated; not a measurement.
{"material": "amorphous Hf₀.₉B₀.₁O₁.₉₅ on Si", "family": "amorphous insulators on silicon, germanium and other cubic channels", "design": {"channel": "Si", "host": "Hf", "guest": "B", "share": 0.1, "nitrogen": 0}, "what": "one periodic stack of amorphous Hf₀.₉B₀.₁O₁.₉₅ and Si(001), with two interfaces", "formula": "Hf34B4O90Si88", "method": "A stack is periodic, with two abrupt interfaces on Si(001), and has no native oxide, interlayer, hydrogen or fixed charge. The insulator has just enough extra anions to take the electrons of the faces' cut bonds. The insulator was melted and quenched between the faces by the learned potential PET-MAD, with every mass set to 25 u, under restraints that keep the channel whole, its back bonds free of anions, the anions apart and the film unpolarised. Then r²SCAN relaxed it for up to about eight steps at one k-point, with the channel's inner planes held, and lined up the two sides by the potentials at their atoms. The insulator's edges are medians over 6 cells of the glass alone, which PET-MAD quenched and r²SCAN relaxed. They are from PBE0 with 1/ε∞ of exact exchange, in one snapshot of PET-MAD's zero-point and 300 K vibrations. The channel's edges are HSE06's at r²SCAN's lattice, with the valence edge raised as spin–orbit coupling raises r²SCAN's. The code is our DFT code, but for the channel's lattice and spin–orbit shift and the glass's ε∞, which are VASP's.", "check_against_measurements": {"summary": "This method failed its check, against internal photoemission from one group on 12 channels and photoemission from seven groups on silicon. Between channels, a change in the insulator's conduction edge over the channel's valence edge was 0.68 eV off (root mean square), where 0.5 was allowed and predicting no change gives 0.70. A change of insulator was 0.69 eV off for electrons, against 0.64, and 0.87 for holes, against 0.92. Without silica, both were about twice as far off as predicting no change. Against internal photoemission, the conduction edges of insulators other than silica lay 0.5 eV too low on silicon, on average, and 0.5 eV too high on germanium. Barriers for holes were 0.7 eV too high on average, and Al₂O₃'s and HfO₂'s on silicon 0.9 to 2.3 eV too high. Nine of the alloy channels weren't compared, SiGe among them. The channel's gap, which the barrier for electrons subtracts, is unchecked, as are the density, the permittivity and the bonds.", "properties": {}}, "caveats": ["The potential feels no long-range field, and it sets where the ions near the interface end up, and so the interface's dipole. Melting eight pairs again in r²SCAN moved their mean barriers by up to 0.7 eV, and the standard errors leave that out.", "A stack has a gap if r²SCAN gives it over 0.3 eV at its one k-point. The others are averaged in, and the mean is unsound if they are the majority.", "By our own rule, a cell is partly crystallised if its cations' strongest Bragg peak is over half a perfect crystal's. Glassy ones have 0.15 to 0.4 of it, and some lie between.", "The hybrid's gaps of these glasses can miss those of real films by about 2 eV either way. Silica's is 9.9 eV against a measured 8.9 (Afanas'ev and Stesmans, 2000)."], "against_photoemission": "This very pair wasn't compared. In the check's HfO₂ on Si, the insulator's conduction edge over the channel's valence edge is 0.65 eV below the median of 3 series of measurements (whose values span 0.1 eV), and the barrier for holes is 1.12 eV above the median of 6 series of measurements (whose values span 0.6 eV). In the check's Hf₀.₉Si₀.₁O₂ on Si, the insulator's conduction edge over the channel's valence edge is 0.25 eV below one group's measured value, and the barrier for holes is 0.63 eV above one group's measured value. This design may miss by another amount.", "this_stack": {"electron_barrier_ev": 1.364, "hole_barrier_ev": 3.79, "r2scan_gap_at_one_k_point_ev": 1.037}, "mean_of_all_stacks": {"electron_barrier_ev": 1.274, "hole_barrier_ev": 3.879, "percent_with_a_gap": 100.0}, "partly_crystallised": false, "strongest_bragg_peak_of_the_cations": 0.245, "mean_atom_of_the_channel_faces": {"bonds_to_insulator_anions": 2.0, "bonds_to_insulator_cations": 0.0, "bonds_along_the_face": 0.0, "share_with_under_four_bonds": 0.0}, "largest_force_left_ev_angstrom": 0.213, "quench_ps": 13.8, "structure_from_learned_potential": {"lattice_angstrom": [[10.88, 0.0, 0.0], [0.0, 10.88, 0.0], [0.0, 0.0, 29.864]], "sites_fractional": [["Si", 0.9852, 0.9677, 0.454], ["Si", 0.2701, 0.2712, 0.4594], ["Si", 0.0188, 0.512, 0.4584], ["Si", 0.224, 0.7205, 0.4522], ["Si", 0.5265, 0.0267, 0.4568], ["Si", 0.738, 0.2325, 0.4581], ["Si", 0.4772, 0.4766, 0.4546], ["Si", 0.7606, 0.7819, 0.4623], ["Si", 0.1253, 0.3724, 0.4117], ["Si", 0.3728, 0.125, 0.4133], ["Si", 0.1202, 0.8637, 0.4068], ["Si", 0.3735, 0.6196, 0.4089], ["Si", 0.6261, 0.3715, 0.4115], ["Si", 0.8793, 0.1224, 0.4123], ["Si", 0.6248, 0.8785, 0.4111], ["Si", 0.8667, 0.6237, 0.417], ["Si", 0.0005, 0.2484, 0.3658], ["Si", 0.249, 0.9985, 0.366], ["Si", 0.9907, 0.7413, 0.3645], ["Si", 0.2476, 0.4966, 0.3639], ["Si", 0.4987, 0.2478, 0.3654], ["Si", 0.7519, 0.0015, 0.3649], ["Si", 0.4999, 0.7499, 0.3657], ["Si", 0.7484, 0.5009, 0.3669], ["Si", 0.125, 0.125, 0.3188], ["Si", 0.375, 0.375, 0.3188], ["Si", 0.125, 0.625, 0.3188], ["Si", 0.375, 0.875, 0.3188], ["Si", 0.625, 0.125, 0.3188], ["Si", 0.875, 0.375, 0.3188], ["Si", 0.625, 0.625, 0.3188], ["Si", 0.875, 0.875, 0.3188], ["Si", 0.0, 0.0, 0.2732], ["Si", 0.25, 0.25, 0.2732], ["Si", 0.0, 0.5, 0.2732], ["Si", 0.25, 0.75, 0.2732], ["Si", 0.5, 0.0, 0.2732], ["Si", 0.75, 0.25, 0.2732], ["Si", 0.5, 0.5, 0.2732], ["Si", 0.75, 0.75, 0.2732], ["Si", 0.125, 0.375, 0.2277], ["Si", 0.375, 0.125, 0.2277], ["Si", 0.125, 0.875, 0.2277], ["Si", 0.375, 0.625, 0.2277], ["Si", 0.625, 0.375, 0.2277], ["Si", 0.875, 0.125, 0.2277], ["Si", 0.625, 0.875, 0.2277], ["Si", 0.875, 0.625, 0.2277], ["Si", 0.0, 0.25, 0.1822], ["Si", 0.25, 0.0, 0.1822], ["Si", 0.0, 0.75, 0.1822], ["Si", 0.25, 0.5, 0.1822], ["Si", 0.5, 0.25, 0.1822], ["Si", 0.75, 0.0, 0.1822], ["Si", 0.5, 0.75, 0.1822], ["Si", 0.75, 0.5, 0.1822], ["Si", 0.125, 0.125, 0.1366], ["Si", 0.375, 0.375, 0.1366], ["Si", 0.125, 0.625, 0.1366], ["Si", 0.375, 0.875, 0.1366], ["Si", 0.625, 0.125, 0.1366], ["Si", 0.875, 0.375, 0.1366], ["Si", 0.625, 0.625, 0.1366], ["Si", 0.875, 0.875, 0.1366], ["Si", 0.001, 0.0009, 0.0873], ["Si", 0.2483, 0.2491, 0.0907], ["Si", 0.9945, 0.5054, 0.0908], ["Si", 0.2496, 0.7522, 0.091], ["Si", 0.5003, 0.9986, 0.0904], ["Si", 0.7602, 0.2404, 0.0927], ["Si", 0.5026, 0.4993, 0.0921], ["Si", 0.7497, 0.7509, 0.0886], ["Si", 0.1195, 0.3761, 0.0477], ["Si", 0.3762, 0.1276, 0.0453], ["Si", 0.1314, 0.8775, 0.0421], ["Si", 0.3803, 0.6277, 0.0473], ["Si", 0.6337, 0.3684, 0.0527], ["Si", 0.8797, 0.1281, 0.0389], ["Si", 0.6229, 0.8728, 0.0421], ["Si", 0.8724, 0.6278, 0.0409], ["Si", 0.9829, 0.2862, 0.9948], ["Si", 0.2823, 0.9824, 0.998], ["Si", 0.0308, 0.7267, 0.9983], ["Si", 0.234, 0.5177, 0.0074], ["Si", 0.521, 0.2433, 0.0042], ["Si", 0.7173, 0.0296, 0.9992], ["Si", 0.4785, 0.7623, 0.996], ["Si", 0.7592, 0.4722, 0.0028], ["Hf", 0.4872, 0.4877, 0.9364], ["Hf", 0.9219, 0.2793, 0.8155], ["O", 0.9392, 0.9275, 0.7849], ["O", 0.314, 0.784, 0.6301], ["O", 0.5572, 0.929, 0.8802], ["O", 0.0765, 0.2058, 0.7814], ["O", 0.2384, 0.0241, 0.8464], ["O", 0.8953, 0.8831, 0.7054], ["O", 0.3833, 0.8752, 0.9857], ["O", 0.7612, 0.0823, 0.6753], ["Hf", 0.1031, 0.0923, 0.912], ["Hf", 0.8762, 0.8891, 0.9196], ["O", 0.7503, 0.6896, 0.737], ["Hf", 0.0526, 0.5514, 0.8157], ["O", 0.4457, 0.6564, 0.7705], ["O", 0.7603, 0.8848, 0.8617], ["Hf", 0.3549, 0.5933, 0.8272], ["O", 0.4497, 0.7266, 0.8559], ["O", 0.6889, 0.7669, 0.5127], ["O", 0.2435, 0.4364, 0.8007], ["O", 0.0025, 0.1355, 0.6676], ["B", 0.11, 0.0848, 0.6816], ["O", 0.7448, 0.9799, 0.9497], ["O", 0.6335, 0.852, 0.6797], ["O", 0.1426, 0.3624, 0.6756], ["O", 0.2695, 0.5659, 0.5976], ["O", 0.8847, 0.8841, 0.6168], ["Hf", 0.7807, 0.0227, 0.7414], ["O", 0.582, 0.0457, 0.732], ["O", 0.4263, 0.9153, 0.7886], ["O", 0.2787, 0.7706, 0.4985], ["Hf", 0.3036, 0.9716, 0.6352], ["O", 0.8409, 0.2625, 0.6069], ["O", 0.0323, 0.3944, 0.8544], ["O", 0.0895, 0.7152, 0.5837], ["O", 0.9777, 0.6798, 0.7614], ["O", 0.2415, 0.0472, 0.9518], ["Hf", 0.1129, 0.7512, 0.8847], ["O", 0.1403, 0.5707, 0.8875], ["O", 0.8552, 0.4765, 0.8018], ["O", 0.2382, 0.2485, 0.8793], ["Hf", 0.4906, 0.5026, 0.7344], ["O", 0.6681, 0.7431, 0.605], ["O", 0.1334, 0.6987, 0.6868], ["O", 0.9786, 0.454, 0.5058], ["O", 0.2005, 0.1501, 0.7054], ["Hf", 0.6106, 0.6161, 0.5512], ["O", 0.2219, 0.2191, 0.507], ["O", 0.0121, 0.7685, 0.945], ["Hf", 0.5939, 0.9032, 0.5558], ["O", 0.8304, 0.1683, 0.7725], ["O", 0.6991, 0.0917, 0.8556], ["O", 0.6317, 0.1296, 0.4679], ["Hf", 0.3027, 0.2728, 0.654], ["O", 0.6914, 0.8851, 0.7765], ["O", 0.7496, 0.5089, 0.5624], ["O", 0.3747, 0.3755, 0.471], ["O", 0.2362, 0.1434, 0.6113], ["Hf", 0.3804, 0.9037, 0.857], ["Hf", 0.5435, 0.811, 0.7428], ["B", 0.3781, 0.5029, 0.6036], ["O", 0.5944, 0.5297, 0.8829], ["O", 0.6861, 0.0327, 0.5919], ["B", 0.6684, 0.9742, 0.8652], ["O", 0.1228, 0.6174, 0.4682], ["O", 0.8715, 0.3839, 0.9823], ["O", 0.9562, 0.6958, 0.8461], ["Hf", 0.4945, 0.7461, 0.6367], ["O", 0.5149, 0.6468, 0.6927], ["O", 0.2881, 0.4648, 0.9598], ["Hf", 0.0774, 0.0302, 0.812], ["O", 0.9858, 0.1488, 0.8571], ["O", 0.9995, 0.4468, 0.6051], ["O", 0.3604, 0.4567, 0.8794], ["O", 0.9801, 0.0239, 0.9501], ["O", 0.7886, 0.2799, 0.5058], ["O", 0.0742, 0.0058, 0.4945], ["O", 0.5243, 0.2233, 0.854], ["Hf", 0.1821, 0.33, 0.7468], ["Hf", 0.6305, 0.7232, 0.89], ["O", 0.7672, 0.7391, 0.9301], ["O", 0.0663, 0.271, 0.947], ["Hf", 0.1531, 0.0874, 0.5457], ["Hf", 0.962, 0.3206, 0.6532], ["Hf", 0.3517, 0.0368, 0.7444], ["O", 0.6993, 0.6635, 0.8286], ["O", 0.7287, 0.303, 0.8437], ["Hf", 0.861, 0.0639, 0.6134], ["O", 0.8501, 0.3829, 0.6959], ["O", 0.9084, 0.622, 0.6664], ["Hf", 0.6704, 0.478, 0.8212], ["O", 0.0393, 0.4468, 0.7553], ["O", 0.3613, 0.3814, 0.7117], ["O", 0.4689, 0.7589, 0.5614], ["O", 0.1824, 0.9493, 0.7592], ["O", 0.6141, 0.1341, 0.9894], ["O", 0.9945, 0.1129, 0.5718], ["O", 0.4862, 0.9406, 0.6143], ["Hf", 0.1703, 0.399, 0.9066], ["O", 0.1966, 0.6863, 0.8179], ["O", 0.6523, 0.5036, 0.9676], ["O", 0.4082, 0.8993, 0.6992], ["Hf", 0.8698, 0.3825, 0.5528], ["Hf", 0.0872, 0.6016, 0.6318], ["Hf", 0.2613, 0.7503, 0.5638], ["Hf", 0.0646, 0.8256, 0.7248], ["Hf", 0.8054, 0.7734, 0.6581], ["O", 0.1309, 0.6169, 0.9909], ["Hf", 0.3678, 0.2983, 0.8344], ["O", 0.1386, 0.9628, 0.6726], ["O", 0.8725, 0.8792, 0.4732], ["O", 0.4837, 0.3171, 0.959], ["Hf", 0.585, 0.0336, 0.6644], ["O", 0.6645, 0.4678, 0.7502], ["O", 0.4159, 0.1245, 0.6705], ["B", 0.6473, 0.206, 0.8518], ["O", 0.0335, 0.9251, 0.8737], ["O", 0.3341, 0.202, 0.7775], ["O", 0.483, 0.4429, 0.8035], ["O", 0.4905, 0.5646, 0.605], ["Hf", 0.8331, 0.7681, 0.7969], ["O", 0.5328, 0.5384, 0.4998], ["O", 0.4997, 0.975, 0.5073], ["O", 0.2692, 0.8239, 0.8992], ["Hf", 0.8561, 0.5335, 0.7318], ["O", 0.2433, 0.9369, 0.5711], ["O", 0.5026, 0.6876, 0.9479], ["O", 0.3796, 0.3802, 0.6109]]}, "structure_after_r2scan": {"lattice_angstrom": [[10.88, 0.0, 0.0], [0.0, 10.88, 0.0], [0.0, 0.0, 29.864]], "sites_fractional": [["Si", 0.982, 0.9694, 0.4553], ["Si", 0.2707, 0.2738, 0.4563], ["Si", 0.018, 0.5129, 0.457], ["Si", 0.2224, 0.7214, 0.4523], ["Si", 0.5232, 0.0284, 0.4529], ["Si", 0.7347, 0.2315, 0.4571], ["Si", 0.4771, 0.4773, 0.4535], ["Si", 0.7585, 0.7827, 0.4593], ["Si", 0.1238, 0.3743, 0.4106], ["Si", 0.3712, 0.1273, 0.4111], ["Si", 0.12, 0.8674, 0.4084], ["Si", 0.3734, 0.6225, 0.4095], ["Si", 0.6262, 0.3726, 0.4112], ["Si", 0.8789, 0.1236, 0.4129], ["Si", 0.6238, 0.88, 0.4091], ["Si", 0.8655, 0.624, 0.4165], ["Si", 0.0, 0.2482, 0.3653], ["Si", 0.2479, 0.9983, 0.3653], ["Si", 0.9919, 0.7434, 0.3649], ["Si", 0.2486, 0.4981, 0.3637], ["Si", 0.4996, 0.2493, 0.3645], ["Si", 0.7533, 0.0026, 0.3644], ["Si", 0.4994, 0.7496, 0.3649], ["Si", 0.7486, 0.5008, 0.3662], ["Si", 0.125, 0.125, 0.3188], ["Si", 0.375, 0.375, 0.3188], ["Si", 0.125, 0.625, 0.3188], ["Si", 0.375, 0.875, 0.3188], ["Si", 0.625, 0.125, 0.3188], ["Si", 0.875, 0.375, 0.3188], ["Si", 0.625, 0.625, 0.3188], ["Si", 0.875, 0.875, 0.3188], ["Si", 0.0, 0.0, 0.2732], ["Si", 0.25, 0.25, 0.2732], ["Si", 0.0, 0.5, 0.2732], ["Si", 0.25, 0.75, 0.2732], ["Si", 0.5, 0.0, 0.2732], ["Si", 0.75, 0.25, 0.2732], ["Si", 0.5, 0.5, 0.2732], ["Si", 0.75, 0.75, 0.2732], ["Si", 0.125, 0.375, 0.2277], ["Si", 0.375, 0.125, 0.2277], ["Si", 0.125, 0.875, 0.2277], ["Si", 0.375, 0.625, 0.2277], ["Si", 0.625, 0.375, 0.2277], ["Si", 0.875, 0.125, 0.2277], ["Si", 0.625, 0.875, 0.2277], ["Si", 0.875, 0.625, 0.2277], ["Si", 0.0, 0.25, 0.1822], ["Si", 0.25, 0.0, 0.1822], ["Si", 0.0, 0.75, 0.1822], ["Si", 0.25, 0.5, 0.1822], ["Si", 0.5, 0.25, 0.1822], ["Si", 0.75, 0.0, 0.1822], ["Si", 0.5, 0.75, 0.1822], ["Si", 0.75, 0.5, 0.1822], ["Si", 0.125, 0.125, 0.1366], ["Si", 0.375, 0.375, 0.1366], ["Si", 0.125, 0.625, 0.1366], ["Si", 0.375, 0.875, 0.1366], ["Si", 0.625, 0.125, 0.1366], ["Si", 0.875, 0.375, 0.1366], ["Si", 0.625, 0.625, 0.1366], ["Si", 0.875, 0.875, 0.1366], ["Si", 0.9997, 0.0029, 0.0876], ["Si", 0.2481, 0.2498, 0.0903], ["Si", 0.9945, 0.5063, 0.0907], ["Si", 0.2502, 0.7517, 0.0915], ["Si", 0.4982, 0.9999, 0.0905], ["Si", 0.7597, 0.2413, 0.0923], ["Si", 0.5022, 0.4996, 0.0919], ["Si", 0.7486, 0.7523, 0.0888], ["Si", 0.1218, 0.3802, 0.0469], ["Si", 0.3746, 0.1279, 0.0443], ["Si", 0.1322, 0.8787, 0.0435], ["Si", 0.3802, 0.6283, 0.0465], ["Si", 0.6323, 0.3693, 0.0523], ["Si", 0.8804, 0.1304, 0.0377], ["Si", 0.6203, 0.8745, 0.0426], ["Si", 0.8709, 0.629, 0.0408], ["Si", 0.983, 0.2955, 0.995], ["Si", 0.2788, 0.9821, 0.9976], ["Si", 0.0325, 0.7288, 0.0005], ["Si", 0.2333, 0.5227, 0.0057], ["Si", 0.5222, 0.2418, 0.0042], ["Si", 0.7157, 0.0294, 0.9997], ["Si", 0.4754, 0.7654, 0.9959], ["Si", 0.7576, 0.4742, 0.0027], ["Hf", 0.4871, 0.4853, 0.9366], ["Hf", 0.9445, 0.2929, 0.8083], ["O", 0.9482, 0.9327, 0.7827], ["O", 0.3236, 0.8042, 0.6322], ["O", 0.5799, 0.92, 0.8735], ["O", 0.0984, 0.1986, 0.7797], ["O", 0.2771, 0.0218, 0.8258], ["O", 0.8962, 0.8849, 0.7024], ["O", 0.3792, 0.8758, 0.9825], ["O", 0.7612, 0.0676, 0.6635], ["Hf", 0.0934, 0.1118, 0.9141], ["Hf", 0.8754, 0.8951, 0.9197], ["O", 0.7412, 0.6919, 0.7429], ["Hf", 0.0676, 0.5631, 0.8124], ["O", 0.4677, 0.6453, 0.7711], ["O", 0.7893, 0.8965, 0.8581], ["Hf", 0.3589, 0.5851, 0.8248], ["O", 0.4541, 0.7184, 0.8553], ["O", 0.6825, 0.7645, 0.5089], ["O", 0.2566, 0.4268, 0.7992], ["O", 0.0098, 0.141, 0.6753], ["B", 0.1192, 0.085, 0.682], ["O", 0.7386, 0.9692, 0.9509], ["O", 0.6315, 0.8528, 0.6801], ["O", 0.1461, 0.3644, 0.6756], ["O", 0.2738, 0.5843, 0.5991], ["O", 0.8979, 0.902, 0.6105], ["Hf", 0.7968, 0.0357, 0.7355], ["O", 0.6165, 0.0836, 0.732], ["O", 0.4502, 0.8966, 0.7836], ["O", 0.2723, 0.7725, 0.4995], ["Hf", 0.3139, 0.9928, 0.6346], ["O", 0.8274, 0.2705, 0.6092], ["O", 0.0414, 0.4108, 0.8549], ["O", 0.0894, 0.7226, 0.5833], ["O", 0.9758, 0.6796, 0.7595], ["O", 0.2276, 0.0463, 0.9522], ["Hf", 0.1196, 0.7586, 0.8907], ["O", 0.1798, 0.5861, 0.8774], ["O", 0.8585, 0.4844, 0.8001], ["O", 0.2391, 0.2461, 0.8782], ["Hf", 0.5001, 0.4977, 0.7317], ["O", 0.6714, 0.7524, 0.6011], ["O", 0.1382, 0.6921, 0.6846], ["O", 0.9795, 0.4514, 0.5042], ["O", 0.2227, 0.1439, 0.702], ["Hf", 0.6149, 0.6153, 0.5491], ["O", 0.2229, 0.218, 0.5038], ["O", 0.0152, 0.7834, 0.9476], ["Hf", 0.5862, 0.9055, 0.5496], ["O", 0.8551, 0.1808, 0.7662], ["O", 0.7121, 0.0939, 0.8511], ["O", 0.6272, 0.1298, 0.4669], ["Hf", 0.3089, 0.2865, 0.6481], ["O", 0.708, 0.8984, 0.7737], ["O", 0.7548, 0.5097, 0.5587], ["O", 0.3737, 0.3774, 0.4698], ["O", 0.2269, 0.1559, 0.6104], ["Hf", 0.4031, 0.897, 0.8508], ["Hf", 0.5745, 0.7894, 0.7431], ["B", 0.3791, 0.5147, 0.6007], ["O", 0.5985, 0.5237, 0.8823], ["O", 0.7065, 0.0331, 0.5655], ["B", 0.6881, 0.975, 0.8596], ["O", 0.1212, 0.618, 0.4675], ["O", 0.8696, 0.3881, 0.981], ["O", 0.98, 0.7099, 0.8457], ["Hf", 0.4995, 0.7517, 0.6342], ["O", 0.5192, 0.647, 0.6913], ["O", 0.2896, 0.4731, 0.9575], ["Hf", 0.0831, 0.0281, 0.8125], ["O", 0.9975, 0.158, 0.8535], ["O", 0.005, 0.4444, 0.6036], ["O", 0.369, 0.4457, 0.8782], ["O", 0.9644, 0.0417, 0.9477], ["O", 0.7861, 0.2783, 0.5052], ["O", 0.0585, 0.0082, 0.4995], ["O", 0.5341, 0.2181, 0.8516], ["Hf", 0.1976, 0.3241, 0.744], ["Hf", 0.632, 0.712, 0.8914], ["O", 0.7758, 0.7385, 0.9268], ["O", 0.0672, 0.2856, 0.9464], ["Hf", 0.1502, 0.1004, 0.5453], ["Hf", 0.9675, 0.3148, 0.6508], ["Hf", 0.3368, 0.0273, 0.7546], ["O", 0.7093, 0.6681, 0.8306], ["O", 0.7355, 0.3055, 0.8389], ["Hf", 0.8477, 0.0767, 0.6007], ["O", 0.8676, 0.3985, 0.6926], ["O", 0.9041, 0.6439, 0.6627], ["Hf", 0.6752, 0.4789, 0.8201], ["O", 0.0425, 0.4274, 0.7608], ["O", 0.369, 0.3843, 0.7073], ["O", 0.464, 0.7586, 0.5613], ["O", 0.1753, 0.9371, 0.7563], ["O", 0.617, 0.1364, 0.9871], ["O", 0.9954, 0.1596, 0.5708], ["O", 0.5024, 0.9483, 0.6123], ["Hf", 0.1805, 0.4059, 0.9022], ["O", 0.2136, 0.6741, 0.8009], ["O", 0.6531, 0.5073, 0.9664], ["O", 0.4131, 0.9541, 0.6975], ["Hf", 0.8728, 0.378, 0.5511], ["Hf", 0.0841, 0.6033, 0.629], ["Hf", 0.262, 0.7661, 0.5647], ["Hf", 0.0655, 0.8229, 0.7194], ["Hf", 0.8092, 0.7962, 0.6495], ["O", 0.1307, 0.6208, 0.9856], ["Hf", 0.3759, 0.2909, 0.8329], ["O", 0.1418, 0.9642, 0.6696], ["O", 0.8697, 0.8779, 0.4722], ["O", 0.4816, 0.3172, 0.9594], ["Hf", 0.5763, 0.0462, 0.6702], ["O", 0.6739, 0.4661, 0.7474], ["O", 0.44, 0.1576, 0.6516], ["B", 0.6578, 0.2072, 0.8476], ["O", 0.0567, 0.9374, 0.8742], ["O", 0.3488, 0.2082, 0.773], ["O", 0.4926, 0.4346, 0.8017], ["O", 0.4954, 0.5676, 0.604], ["Hf", 0.8411, 0.7788, 0.7985], ["O", 0.5331, 0.5362, 0.4994], ["O", 0.4859, 0.971, 0.5018], ["O", 0.2763, 0.838, 0.8915], ["Hf", 0.8539, 0.5397, 0.7316], ["O", 0.2474, 0.9517, 0.5707], ["O", 0.5031, 0.6893, 0.9479], ["O", 0.371, 0.391, 0.6015]]}, "definitions": "The barrier for holes is the channel's valence edge less the insulator's, and that for electrons is the insulator's conduction edge less the channel's. By our own rule, the glass's valence edge passes over one filled level for every 20 anions, which in oxides usually puts it 0.2 to 0.7 eV under the highest, and with nitrogen can put it further. Its conduction edge passes over up to as many empty levels that are spread over fewer than ten atoms.", "run_times": ["r²SCAN and HSE06 on the channel's crystal in our DFT code (8 atoms): 26 s on 16 vCPUs (Intel Xeon).", "melt, quench and vibrations of the glass with PET-MAD, 6 runs (103 atoms): 1,745 to 2,161 s each on 4 vCPUs (AMD EPYC).", "r²SCAN relaxation of the glass in our DFT code, 6 runs (103 atoms): 133 to 695 s each on 16 vCPUs (AMD EPYC, Intel Xeon).", "levels of the glass in our DFT code, once with HSE06 and twice with dielectric-dependent PBE0, 6 runs (103 atoms): 471 to 980 s each on 16 vCPUs (AMD EPYC).", "melt and quench of the insulator on the channel with PET-MAD, 10 runs (216 atoms): 718 to 1,140 s each on 16 vCPUs (Intel Xeon).", "r²SCAN relaxation of the stack in our DFT code, 10 runs (216 atoms): 165 to 324 s each on 16 vCPUs (AMD EPYC, Intel Xeon)."]}